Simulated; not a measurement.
{"material": "amorphous Ge₃₀As₇S₃₅Te₂₈", "nominal_atomic_percent": {"As": 7.0, "Ge": 30.0, "S": 35.0, "Te": 28.0}, "how_its_cells_were_made": "A learned potential (a NEP) cooled 6 melts of about 100 atoms (starting temperature 1200 K) at 0.7 K/ps, under 0.3 GPa, and another, PET-MAD, annealed them. VASP, in r²SCAN+rVV10 without spin, then relaxed each glass's atoms and volume at 0 K. The melts were cooled under a load, which was chosen to bring six trial glasses near their measured densities. So fast a quench leaves more disorder than a real glass has, and the composition may really crystallise or unmix.", "cell": "Number 3 of 6. One cell's values scatter about the glass's.", "atoms_in_the_cell": {"As": 6, "Ge": 30, "S": 35, "Te": 28}, "structure": {"method": "A learned potential's quench, last relaxed in r²SCAN+rVV10 by our DFT code.", "cubic_cell_side_angstrom": 14.345, "positions_angstrom": {"As": [[9.91, 4.23, 11.52], [6.99, 9.39, 6.35], [1.79, 1.47, 6.24], [4.21, 12.86, 5.27], [5.67, 13.13, 13.4], [0.59, 9.97, 8.67]], "Ge": [[10.6, 13.8, 3.66], [7.08, 11.83, 6.89], [10.4, 11.17, 5.66], [8.43, 6.52, 14.15], [10.39, 9.39, 0.44], [0.68, 2.25, 13.09], [3.71, 2.06, 11.57], [10.11, 2.79, 2.7], [0.69, 13.59, 11.75], [5.58, 4.75, 12.47], [3.2, 9.36, 2.06], [14.15, 9.37, 1.29], [13.67, 5.31, 7.75], [12.29, 3.24, 4.1], [11.9, 3.86, 0.17], [13.2, 0.8, 3.93], [13.36, 8.56, 5.98], [4.55, 3.74, 6.07], [4.47, 12.94, 1.23], [7.5, 3.54, 7.1], [10.56, 3.56, 8.58], [4.56, 2.61, 0.66], [8.81, 6.19, 3.91], [13.23, 6.3, 1.88], [5.27, 5.98, 1.78], [6.21, 3.3, 9.21], [1.88, 11.41, 14.04], [4.03, 10.87, 8.25], [8.88, 12.27, 13.42], [12.96, 6.76, 4.3]], "S": [[3.52, 4.41, 1.33], [2.52, 12.34, 12.12], [6.8, 4.99, 10.61], [1.17, 9.9, 2.98], [5.74, 12.27, 8.69], [6.41, 3.17, 13.85], [12.7, 3.24, 8.19], [3.05, 9.51, 14.15], [8.97, 0.93, 3.38], [10.15, 5.5, 9.64], [2.92, 2.94, 4.83], [3.51, 7.29, 2.75], [3.5, 4.28, 11.79], [9.59, 2.94, 6.71], [14.05, 10.91, 14.03], [6.31, 2.45, 5.62], [0.37, 7.32, 0.56], [2.01, 11.75, 8.67], [11.05, 5.64, 4.6], [3.23, 1.3, 13.65], [10.32, 2.37, 0.42], [11.25, 5.89, 0.87], [6.46, 13.17, 5.22], [12.06, 9.11, 2.06], [12.3, 13.86, 2.24], [9.54, 2.39, 10.24], [7.25, 5.78, 6.9], [4.17, 3.78, 8.29], [14.13, 0.2, 13.54], [9.57, 11.83, 3.7], [10.69, 11.56, 0.19], [4.03, 10.7, 6.0], [2.22, 12.88, 1.32], [11.76, 14.26, 5.53], [8.36, 4.23, 2.8]], "Te": [[5.07, 0.85, 2.52], [5.33, 6.15, 5.41], [9.42, 12.75, 7.47], [9.26, 12.62, 10.9], [9.82, 8.29, 12.53], [4.55, 8.61, 9.45], [0.02, 6.73, 11.31], [12.06, 7.37, 7.94], [13.92, 3.67, 1.87], [6.81, 10.76, 12.98], [9.51, 8.79, 5.96], [1.47, 8.31, 6.8], [11.41, 14.3, 10.64], [1.3, 5.22, 9.46], [0.42, 5.15, 5.37], [3.74, 0.1, 7.36], [5.21, 10.89, 2.7], [7.26, 8.84, 8.87], [7.66, 14.0, 0.57], [5.7, 7.12, 13.45], [1.39, 1.48, 10.42], [12.57, 3.82, 12.02], [12.99, 11.13, 5.71], [5.91, 1.12, 10.63], [8.47, 8.33, 1.87], [1.21, 14.09, 4.39], [1.51, 9.02, 10.94], [13.28, 12.25, 10.47]]}}, "density": {"method": "The volume that VASP's r²SCAN+rVV10 gave after the learned potential's quench.", "known_error": "It was about 4% under the measured density in 32 chalcogenide glasses and films.", "g_per_cm3": 4.12}, "thermal_conductivity": {"method": "Calculated by the harmonic theory of Allen and Feldman, in r²SCAN+rVV10 without spin, by our plane-wave PAW DFT code. That relaxed the cell's atoms again at its volume, to 0.003 eV/Å, and found its force constants by perturbation theory, at 300 eV and Γ. They were interpolated to 4×4×4 wavevectors, with the long-ranged forces of the Born charges. A mode's diffusivity sums its couplings to the others by the heat flux, and we gave that sum's delta function a Gaussian's standard deviation of 0.48 meV, which is four spacings of the lower half of the modes. The modes have Bose–Einstein statistics, and the structure is frozen at every temperature. Anharmonicity, the long free paths of sound waves, any electrons' heat and a film's interfaces are left out.", "known_error": "It usually reads low, and it failed its check on changes. For about 35 chalcogenide glasses and films at room temperature, it gave a median of about 0.75 of the measured value, and 0.6 to 1.15 for eight in ten. Most bulk selenides read about 0.7, as did Ge₂Sb₂Te₅, the best-measured film, while one laboratory's films and two Te-rich glasses mostly read high. It followed the changes among bulk Ge–Ga–Se glasses, but among like tellurides it did worse than assuming none. Other temperatures are unchecked, and many such glasses soften or crystallise below 600 K.", "at_300_k_w_per_m_k": 0.139, "along_x_y_and_z_at_300_k_w_per_m_k": [0.152, 0.145, 0.12], "by_temperature_w_per_m_k": {"100 K": 0.122, "150 K": 0.131, "200 K": 0.135, "250 K": 0.138, "300 K": 0.139, "400 K": 0.141, "500 K": 0.141, "600 K": 0.142}}, "dielectric_response": {"method": "Perturbation theory in r²SCAN+rVV10 by our DFT code, on one shifted k-point, with the ions' part from the harmonic modes at Γ. One soft mode can dominate that part in a cell.", "known_error": "These weren't checked against measurements, and defect levels in a quenched cell's gap can inflate them. In 99 chalcogenide cells the electronic constant was a median 6% above that of a method in VASP, and the static one 9%. In this cell, the program warned that the k-points may be too few for this response.", "electronic_dielectric_constant": 8.26, "static_dielectric_constant": 12.5, "mean_born_charges_e": {"As": 1.18, "Ge": 2.3, "S": -1.71, "Te": -0.57}}, "run_times": ["r²SCAN+rVV10 relaxation, perturbation theory with a field and Allen–Feldman sums in our DFT code (99 atoms): 875 s on 16 vCPUs (AMD EPYC)."]}